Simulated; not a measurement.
{"subject": "Diffusion of one Co adatom on Ta(110) with Mo in a quarter of its top layer", "series": ["Adatoms on Ta(110) with Mo in a quarter of its top layer, in which the adatom changes", "Co adatoms on Ta(110), with a solute in a quarter of its top layer, in which the solute changes"], "substrate": "The cell has Mo₄Ta₆₀ and one adatom, in 11.41 × 11.41 Å at 109°, and is 22.5 Å high. It was cut from the bcc crystal (a = 3.294 Å in r²SCAN+rVV10), with close-packed rows along x, and its lowest 32 atoms are held. The added element's arrangement is a chosen model, p(2×2), and wasn't compared with others, such as mixed, clustered or misfitted ones. The clean slab was relaxed in each semilocal method, also from one random shake, which found nothing lower by over 0.02 eV. No other reconstruction was tried, whatever the real face does.", "method": {"r²SCAN+rVV10": "Plane-wave PAW in the DFT code, with a cutoff of 510 eV (the middle of a smooth one), 3 × 3 k-points centred on Γ, Gaussian smearing of 0.15 eV extrapolated to zero, and a dipole correction. Spin is collinear, with a free moment. Each site and saddle is converged to 0.03 eV/Å on DFT's own forces, and each saddle's DFT curvature along its path is negative or nearly zero, unless a doubt says otherwise. Forces had an SCF tolerance of 1e-6 eV an atom, which is looser than the default. Each energy had the default, and the program's search for lower electronic states.", "PBEsol": "Converged in the same way at its own lattice constant (-0.4%), with a cutoff of 420 eV. Its points began at r²SCAN+rVV10's, and it had no search of its own for other sites or paths.", "RPBE": "Converged in the same way at its own lattice constant (+1.4%), with a cutoff of 420 eV. r²SCAN+rVV10's points didn't give its barriers, so it had a search of its own, from those paths.", "search": "The learned potential PET-OMat-S v1.0.0, corrected to this case's 41 r²SCAN+rVV10 points, proposed the structures. From 13 unlike places it found 2 sites and traced 5 paths between sites, and 4 exchanges with one surface atom, of which DFT followed the lowest if it came within about 0.6 eV of the hops. Every energy here is DFT's, but which sites a saddle joins, and the stability of each point in other directions, rest on that corrected potential.", "left_out": "The energies have no zero-point or thermal part, and no spin–orbit coupling. The cell is neutral, and the surface has no defects but those named."}, "known_errors": ["No measurement on a strained, capped, alloyed or partly covered metal was compared. Against 87 measured barriers on flat faces, mostly of metals, r²SCAN+rVV10's median error is 26% (0.08 eV), more often too high than too low, which misses our mark of 20%. Between cases that share an adatom or a substrate and differ by over 0.1 eV, it has the right order in 169 of 186 pairs, with a mean error of 47% of the mean difference. The measurements have errors too, and those of different laboratories sometimes differ severalfold. On the 67 that all three have, the median errors are 25% in r²SCAN+rVV10, 26% in PBEsol and 19% in RPBE.", "Against 26 measured adsorption energies of metal atoms, nearly all on metals, r²SCAN+rVV10's median error is 26% (0.53 eV; always guessing the measured median gives 15%), and it binds too strongly in 21. That misses our mark of 10%.", "A harder search from other starts, begun on another potential, was made for 24 random cases of this sort. It changed none of 31 barriers by over 0.03 eV, and 2 more had a value in only one of the searches. Rearranged structures are only met by chance, and it met one over 0.1 eV below the usual search's lowest in 1 of those cases. In one its lowest site was 1.6 eV (20%) higher.", "In 15 random cases on flat metals, two more layers with a finer k-mesh and more vacuum changed barriers by a mean of 0.01 eV (2% of their mean size) and at most 0.03 eV, and adsorption energies by a mean of 0.04 eV (1% or less of their mean size) and at most 0.14 eV. In 1 case the larger cell gave no barrier. In one more the two cells' lowest sites were unlike structures, 2.8 eV apart.", "In 11 random cases on flat metals, a wider cell changed barriers by a mean of 0.01 eV (3% of their mean size) and at most 0.07 eV, and adsorption energies by a mean of 0.04 eV (1% of their mean size) and at most 0.11 eV. In one more the two cells' lowest sites were unlike structures, 1.1 eV apart."], "meanings": "An adsorption energy is from the clean slab and the free atom, and is negative where the atom binds. A barrier for hopping is the highest saddle on the lowest route that was found from the adatom's lowest site to a copy of it, less that site's energy. A structure counts as rearranged, and not as a site, if an atom of the slab has left its place, or if the adatom lies over 2 Å below where it would touch the slab from above (by covalent radii).", "energies_eV": {"barrier for hopping, in the easiest direction": {"r²SCAN+rVV10": 0.631, "PBEsol": 0.737, "RPBE": 0.633}, "adsorption energy": {"r²SCAN+rVV10": -4.57, "PBEsol": -5.505, "RPBE": -4.262}}, "not_found": ["The barrier for exchange with a surface atom isn't given in r²SCAN+rVV10 and PBEsol, as r²SCAN+rVV10's lowest route ends halfway, with the two atoms sharing one place, and the rest of the way may be far higher. That route's top lies 1.29 and 1.07 eV above the site.", "The energy after an exchange from the adatom's lowest site isn't given in r²SCAN+rVV10, as that exchange was followed only halfway."], "agreement_between_methods": ["The barrier for hopping spans 0.106 eV among these 3 methods, or 16% of their mean size.", "The adsorption energy spans 1.243 eV among these 3 methods, or 26% of their mean size.", "They agree on the sign of each energy that more than one of them gives."], "rates_per_second": {"about": "At 25, 100, 250 and 400 °C, for crossing one copy of that saddle from the site that its barrier counts from, by transition-state theory with no tunnelling or recrossing. Every method takes r²SCAN+rVV10's prefactors, which treat the adatom alone, on a held slab, as a quantum harmonic oscillator. The prefactors haven't been checked against measurements, and an error of 0.1 eV in a barrier changes a rate 49-fold at 25 °C and 5.6-fold at 400 °C.", "hopping, in the easiest direction": {"prefactor": "2.9e12, 2.8e12, 2.8e12, 2.8e12 (from vibrations of 2.2, 4.6 and 5.6 THz at the site, and 3.9 and 5.0 THz across the saddle)", "r²SCAN+rVV10": "6.2e1, 8.5e3, 2.4e6, 5.3e7", "PBEsol": "1.0e0, 3.2e2, 2.2e5, 8.6e6", "RPBE": "5.7e1, 8.0e3, 2.3e6, 5.1e7", "fastest_over_slowest": "62, 27, 10, 6.2"}}, "routes_in_r²SCAN+rVV10": {"barrier for hopping, in the easiest direction": "Routes of this height span the whole plane. On the corrected potential one of them has 2 moves, of 2.8 and 2.9 Å, and advances by (-1.9, 5.4) Å."}, "sites_and_saddles_in_r²SCAN+rVV10": {"lowest site": {"place": "a long bridge (the lattice's own site)", "nearest_neighbours_A": "1 Mo at 2.42, 1 Ta at 2.44, 2 Ta at 2.77", "height_over_the_clean_slab's_outermost_atom_A": 1.67, "most_displaced_atom_of_the_slab": "Ta, by 0.11 Å", "adatom's_Bader_charge_e": -0.48, "adatom's_Hirshfeld_moment_muB": 1.78, "cell's_moment_muB": 0.44, "change_in_the_work_function_eV": -0.21, "atoms_around_the_adatom_A": "Co 0.00 0.00 0.00; Mo -0.96 -1.35 -1.76; Ta 1.03 1.45 -1.67; Ta 1.87 -1.25 -1.61; Ta -1.80 1.35 -1.61; Ta 0.02 0.03 -3.89"}, "saddle of the hop": {"energy_over_the_lowest_site_eV": 0.631, "place": "a short bridge", "nearest_neighbours_A": "1 Ta at 2.41, 1 Ta at 2.42", "height_over_the_clean_slab's_outermost_atom_A": 1.87, "most_displaced_atom_of_the_slab": "Ta, by 0.12 Å", "adatom's_Bader_charge_e": -0.41, "adatom's_Hirshfeld_moment_muB": 1.87, "cell's_moment_muB": 1.65, "change_in_the_work_function_eV": -0.28, "adatom's_rough_share_of_the_motion_along_the_path": 0.95, "atoms_around_the_adatom_A": "Co 0.00 0.00 0.00; Ta -0.48 1.39 -1.92; Ta 0.51 -1.39 -1.92; Ta 2.32 1.33 -1.79; Mo -2.32 -1.32 -1.88; Ta -3.33 1.36 -1.87; Mo 3.38 -1.38 -1.95"}, "saddle of the exchange, whose barrier isn't given": {"energy_over_the_lowest_site_eV": 1.294, "nearest_neighbours_A": "2 Ta at 2.27, 1 Mo at 2.30, 1 Ta at 2.50", "height_over_the_clean_slab's_outermost_atom_A": 0.27, "most_displaced_atom_of_the_slab": "Mo, by 0.58 Å", "adatom's_Bader_charge_e": -0.95, "adatom's_Hirshfeld_moment_muB": 0.3, "cell's_moment_muB": 0.57, "change_in_the_work_function_eV": 0.1, "adatom's_rough_share_of_the_motion_along_the_path": 0.56, "atoms_around_the_adatom_A": "Co 0.00 0.00 0.00; Ta -1.93 -1.17 -0.15; Ta 0.46 2.21 -0.16; Mo 1.87 -1.32 -0.26; Ta -0.55 0.39 -2.41; Ta -2.37 1.68 -0.27; Ta 0.48 -2.31 -2.42; Ta 2.35 0.32 -2.42; Ta -0.48 -3.68 -0.27; Ta 3.32 1.69 -0.27"}, "halfway structure of the exchange": {"energy_over_the_lowest_site_eV": 0.627, "nearest_neighbours_A": "1 Ta at 2.17, 1 Ta at 2.34, 1 Mo at 2.41", "height_over_the_clean_slab's_outermost_atom_A": -0.28, "most_displaced_atom_of_the_slab": "Ta, by 1.42 Å, with its neighbours 1 Co at 2.17, 1 Mo at 2.44, 1 Ta at 2.80, 1 Ta at 2.98 Å", "adatom's_Bader_charge_e": -1.1, "adatom's_Hirshfeld_moment_muB": 0.0, "change_in_the_work_function_eV": -0.27, "atoms_around_the_adatom_A": "Co 0.00 0.00 0.00; Ta -1.65 -0.76 1.19; Ta 0.30 1.09 -2.05; Mo 2.38 -0.33 0.21; Ta 1.22 2.45 0.26; Ta -1.63 2.26 0.27; Ta 1.28 -1.64 -1.95; Ta 0.22 -2.87 0.26; Ta -1.61 -1.65 -1.79; Ta -2.60 0.99 -1.90; Ta 3.15 1.00 -1.95; Mo -3.88 -0.41 0.26; Ta -2.65 -3.22 0.31"}, "other site 1": {"energy_over_the_lowest_site_eV": 0.108, "place": "a long bridge (the lattice's own site)", "nearest_neighbours_A": "2 Ta at 2.44, 1 Mo at 2.78, 1 Ta at 2.80", "height_over_the_clean_slab's_outermost_atom_A": 1.68, "most_displaced_atom_of_the_slab": "Ta, by 0.12 Å", "adatom's_Bader_charge_e": -0.52, "adatom's_Hirshfeld_moment_muB": 1.75, "cell's_moment_muB": 1.22, "change_in_the_work_function_eV": -0.22, "atoms_around_the_adatom_A": "Co 0.00 0.00 0.00; Ta 1.06 1.38 -1.71; Ta -0.95 -1.46 -1.71; Mo -1.80 1.27 -1.69; Ta 1.88 -1.33 -1.59; Ta 0.07 -0.05 -3.94"}}, "in_the_other_searches": {"RPBE": {"lowest site": {"place": "a long bridge (the lattice's own site)", "nearest_neighbours_A": "1 Mo at 2.38, 1 Ta at 2.41, 1 Ta at 2.80, 1 Ta at 2.81", "size_of_the_adatom's_moment_muB": 0.95}, "saddle of the easiest hop": {"place": "a short bridge", "nearest_neighbours_A": "1 Ta at 2.36, 1 Ta at 2.38", "size_of_the_adatom's_moment_muB": 1.22}}}, "clean_surface": {"work_function_eV": {"r²SCAN+rVV10": 4.85, "PBEsol": 4.75, "RPBE": 4.52}, "top_layer's_d_band_centre_from_the_Fermi_level_eV": {"r²SCAN+rVV10": {"Mo": 0.37, "Ta": 1.15}}}, "free_atom": {"moment_muB": {"r²SCAN+rVV10": 3.0, "PBEsol": 3.0, "RPBE": 3.0}}, "notes_on_the_results": {"doubts": ["The methods give the adatom unlike spins at its lowest site, with 1.8 μB in r²SCAN+rVV10, 0.0 μB in PBEsol and 0.9 μB in RPBE."]}, "run_times": ["r²SCAN+rVV10 relaxation of a bulk metal in the DFT code (1 atoms): 12 s on 8 vCPUs (AMD EPYC).", "r²SCAN+rVV10 relaxation of a clean slab (64 atoms): 2,169 s on 16 vCPUs (AMD EPYC).", "search for sites and paths on the learned potential PET-OMat-S v1.0.0 (65 atoms): 176 s on 8 vCPUs (AMD EPYC).", "r²SCAN+rVV10 single points that steer the search in the DFT code, 10 runs (65 atoms): 24 to 58 s each on one H100.", "search for sites and paths on the learned potential PET-OMat-S v1.0.0, corrected to the DFT points so far, 6 runs (65 atoms): 172 to 375 s each on 8 vCPUs (AMD EPYC, Intel Xeon).", "r²SCAN+rVV10 points that settle a minimum, and its search for lower states, in the DFT code, 3 runs (65 atoms): 80 to 88 s each on one H100.", "r²SCAN+rVV10 points that settle a saddle, and its search for lower states, in the DFT code, 3 runs (65 atoms): 124 to 165 s each on one H100.", "r²SCAN+rVV10 single point of a clean slab, with the search for lower states, in the DFT code (64 atoms): 95 s on one H100.", "r²SCAN+rVV10 states of a free atom in the DFT code (1 atoms): 152 s on 8 vCPUs (AMD EPYC).", "r²SCAN+rVV10 single points for the adatom's vibrations in the DFT code, 2 runs (65 atoms): 74 to 101 s each on one H100.", "PBEsol relaxation of a bulk metal in the DFT code (1 atoms): 8 s on 8 vCPUs (AMD EPYC).", "PBEsol relaxation of a clean slab, 2 runs (64 atoms): 58 to 464 s each on 16 vCPUs (AMD EPYC).", "PBEsol single point of a clean slab, with the search for lower states, in the DFT code (64 atoms): 842 s on 16 vCPUs (Intel Xeon).", "PBEsol states of a free atom in the DFT code (1 atoms): 26 s on 8 vCPUs (AMD EPYC).", "PBEsol points that settle a minimum, and its search for lower states, in the DFT code, 2 runs (65 atoms): 46 to 57 s each on one H100.", "PBEsol points that settle a saddle, and its search for lower states, in the DFT code, 3 runs (65 atoms): 55 to 71 s each on one H100.", "RPBE relaxation of a bulk metal in the DFT code (1 atoms): 9 s on 8 vCPUs (AMD EPYC).", "RPBE relaxation of a clean slab, 2 runs (64 atoms): 80 to 1,286 s each on 16 vCPUs (Intel Xeon).", "RPBE single point of a clean slab, with the search for lower states, in the DFT code (64 atoms): 1,088 s on 16 vCPUs (Intel Xeon).", "RPBE states of a free atom in the DFT code (1 atoms): 30 s on 8 vCPUs (AMD EPYC).", "RPBE points that settle a minimum, and its search for lower states, in the DFT code, 3 runs (65 atoms): 53 to 65 s each on one H100.", "RPBE points that settle a saddle, and its search for lower states, in the DFT code, 4 runs (65 atoms): 47 to 65 s each on one H100.", "RPBE single points that steer the search in the DFT code, 4 runs (65 atoms): 19 to 20 s each on one H100."]}